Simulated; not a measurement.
{"material": "amorphous SiO₂/largely crystalline HfO₂ with an oxide layer of 75% Sc and 25% Y", "family": "dipole layers between amorphous silica and largely crystalline hafnia", "design": {"dopant": "Y", "codopant": "Sc", "share": 75}, "added_cations_1e14_per_cm2": {"Sc": 5.44, "Y": 1.81}, "method": "Learned potentials made this structure. NEP89 quenched the two films, and PET-MAD relaxed them, and then, with every mass set to 25 u, melted the middle of the stack at 5000 K, held it at 3200 K for 4.5 ps, cooled it to 1400 K in 9 ps and then to 100 K, and relaxed it. r²SCAN at 500 eV (PAW, Γ point, dipole correction) then relaxed it for up to 12 steps, towards 0.12 eV/Å. Atoms tagged 0 stayed where the potentials put them, and those tagged 2 moved as one body. The undoped stacks' and crystalline oxides' values were calculated beforehand in the DFT code, with the same PAW files. A threshold shift is the vacuum step of a blank, which is the same stack with a layer of HfO₂, less this stack's.", "check_against_measurements": "This method missed its check: for six elements, differences between mean shifts were 0.32 V off, where 0.25 was allowed and predicting no change gives 0.44. That supports a large change's direction, and not its size. The other quantities are unchecked. Measured with Sc alone, in other stacks: −0.05 V for a whole film of its oxide, with fixed charge taken out (Adachi et al., ECS Transactions 11(4), 157, 2007). Measured with Y alone, in other stacks: −0.14 V for 0.1 nm of its oxide, and −0.22 V for 0.7 nm (Zheng et al., IEEE Transactions on Electron Devices, 2022).", "limits": "There is no silicon channel, gate metal or fixed charge, and the layer was put at the interface by hand. The potentials have no explicit long-range electrostatics. PET-MAD's energies favour large dipoles more than r²SCAN's do, so it probably exaggerates differences between layers. The slab's free faces can set its gap. The melt's height is fixed by an assumed volume for each oxide, which the added thickness mostly repeats.", "note": "This is one small glass. Its step scatters from glass to glass by 0.6 to 1.2 V, depending on the layer, so only the mean of many is a prediction. A state's shares are as the DFT code divides it among the atoms, and another division would give other shares.", "zero_of_the_shifts": "The blank only adds HfO₂ to HfO₂, which should shift nothing, yet its vacuum step lies 0.26 ± 0.05 V from that of the stack with no layer, for an unknown cause. So the zero of these shifts is unsure by about that much, and those from the blank were mostly more negative than the measured ones. This layer's mean shift is negative from the blank and positive from the stack with no layer, so the calculation doesn't show which way it moves a threshold.", "threshold_shift_of_all_cells_V": {"mean": -0.136, "standard_error": 0.066, "cells": 128, "mean_from_the_stack_with_no_layer": 0.129}, "r2SCAN": {"vacuum_step_hafnia_less_silica_eV": -1.415, "slab_gap_eV": 3.963, "highest_filled_state_shares": {"O": 0.94, "Si": 0.0, "Hf": 0.05, "Sc": 0.01, "Y": 0.0}, "lowest_empty_state_shares": {"O": 0.45, "Si": 0.0, "Hf": 0.55, "Sc": 0.0, "Y": 0.0}, "threshold_shift_V": -0.26, "largest_force_left_eV_per_angstrom": 0.085, "dopants": {"Sc": {"effective_coordination_number": 4.98, "oxygen_bond_angstrom": 2.083, "share_of_its_oxygens_on_Si": 0.33, "share_of_its_oxygens_on_Hf": 0.71}, "Y": {"effective_coordination_number": 4.97, "oxygen_bond_angstrom": 2.23, "share_of_its_oxygens_on_Si": 0.55, "share_of_its_oxygens_on_Hf": 0.55}}, "Si_O_Si_bridges": 42, "oxygens_on_one_Si": 12, "O_O_bonds": 0}, "structure_from_the_learned_potentials": {"cell_angstrom": [10.5, 10.5, 29.0], "elements": "O O O Si O O O Si Si Si O O O O Si O O O O O O O O O O Si Si O O O Si Si O Si O O Si O O O Si Si Si O Si O O Si O O O O O O O O Si O Si O O Si Si O Si O Si Si O Si O O O Hf O O Hf O O Hf O O O Hf O O Hf Hf Hf O O Hf Hf O O O Hf Hf O O O O O O O Hf O Hf Hf Hf O O O O O O O Hf O O Hf O O Hf O Hf O O O Hf Hf O Hf O O O O O O O O Hf Hf O O O Sc Sc O O O Sc Sc O Y O O O Sc Sc Y O O O", "tags": "10011101101011011000001010011010111000100000101001110010001011000011011122122111111212222111221121222212211112121222111122112111111121211222212111111111111111111111", "positions_angstrom": [[10.327, 1.23, 13.203], [8.244, 7.063, 5.218], [1.873, 1.411, 7.037], [4.025, 4.814, 11.714], [6.504, 8.55, 15.004], [2.327, 6.26, 10.198], [1.326, 9.439, 7.306], [6.709, 5.924, 10.76], [9.768, 2.741, 9.688], [7.905, 9.722, 8.513], [6.795, 2.327, 12.507], [9.821, 8.393, 6.496], [7.416, 4.64, 11.487], [0.364, 6.483, 12.074], [4.308, 3.884, 6.426], [3.287, 0.089, 12.277], [5.873, 3.084, 10.034], [9.495, 9.501, 8.843], [7.973, 9.884, 5.302], [5.726, 4.216, 5.703], [7.394, 2.097, 5.57], [3.8, 10.243, 7.531], [1.857, 6.86, 17.46], [7.485, 3.846, 7.619], [7.24, 5.852, 9.237], [7.238, 3.66, 6.006], [0.405, 1.994, 6.786], [9.468, 4.319, 9.436], [5.119, 5.782, 11.008], [1.698, 5.361, 7.773], [7.749, 9.062, 14.05], [2.68, 9.256, 8.154], [3.459, 3.863, 10.54], [3.345, 9.353, 11.23], [0.345, 2.569, 10.896], [7.784, 0.582, 7.632], [1.443, 4.853, 6.242], [3.001, 4.612, 5.732], [2.064, 0.685, 14.607], [8.394, 4.509, 5.228], [8.338, 4.94, 8.477], [3.43, 1.327, 7.426], [1.965, 6.646, 8.712], [0.536, 7.417, 8.769], [6.537, 8.916, 11.237], [4.382, 4.26, 8.03], [8.333, 2.246, 10.353], [0.031, 8.687, 7.899], [7.431, 8.528, 7.474], [2.655, 9.63, 9.768], [4.916, 8.918, 11.105], [7.107, 9.6, 12.599], [0.649, 3.451, 6.149], [0.347, 5.81, 5.439], [7.09, 9.677, 9.901], [4.195, 2.248, 6.339], [9.213, 5.822, 5.754], [9.158, 5.789, 7.381], [7.104, 3.052, 11.088], [9.852, 1.128, 5.906], [2.867, 5.683, 12.499], [3.402, 0.137, 13.914], [8.248, 0.815, 6.078], [3.086, 7.684, 8.093], [8.273, 8.459, 6.059], [10.147, 2.132, 8.182], [1.861, 6.712, 11.686], [4.406, 3.304, 9.362], [3.798, 1.894, 8.899], [0.295, 2.69, 12.564], [9.489, 3.57, 13.078], [7.101, 7.382, 11.323], [9.184, 0.987, 21.507], [5.261, 9.824, 22.207], [5.757, 3.693, 17.314], [3.987, 2.681, 23.405], [5.46, 6.144, 21.895], [9.558, 7.771, 21.024], [1.964, 6.25, 20.21], [2.021, 4.072, 19.769], [4.999, 9.926, 19.872], [9.682, 7.479, 18.121], [7.737, 4.716, 18.834], [2.88, 7.707, 23.151], [5.553, 2.452, 19.763], [1.092, 4.357, 21.712], [5.354, 2.611, 21.865], [7.814, 0.944, 23.043], [0.422, 6.354, 21.695], [3.894, 0.774, 17.516], [4.279, 7.867, 16.972], [0.469, 8.962, 17.873], [2.64, 4.36, 23.014], [3.441, 9.662, 23.6], [9.003, 3.844, 21.21], [7.297, 6.749, 20.887], [0.022, 2.555, 21.972], [6.728, 0.428, 19.28], [6.059, 8.093, 22.696], [6.909, 5.932, 23.392], [3.846, 4.264, 21.369], [6.374, 4.33, 21.488], [0.348, 4.727, 18.745], [8.774, 9.466, 23.005], [1.186, 8.302, 22.242], [0.57, 5.341, 16.818], [6.581, 5.016, 14.928], [2.688, 7.558, 15.621], [7.632, 4.454, 16.558], [8.035, 7.566, 22.566], [9.199, 3.174, 17.145], [9.183, 2.614, 23.524], [10.158, 0.128, 16.835], [1.509, 2.69, 23.577], [1.61, 6.116, 23.456], [1.164, 0.698, 22.036], [1.042, 8.761, 15.821], [3.311, 0.345, 19.338], [7.523, 9.115, 19.284], [2.805, 2.323, 19.166], [10.271, 9.794, 21.443], [3.914, 7.734, 21.493], [8.344, 1.567, 18.934], [9.285, 3.319, 19.186], [6.198, 0.001, 23.782], [5.687, 4.375, 19.158], [2.462, 9.034, 18.857], [0.479, 2.572, 20.005], [3.925, 6.075, 15.007], [3.343, 7.099, 19.012], [2.745, 4.426, 14.448], [8.823, 7.898, 13.883], [7.946, 4.258, 22.89], [4.801, 0.851, 14.404], [6.477, 0.883, 21.478], [5.123, 6.306, 19.71], [4.023, 3.174, 15.35], [6.708, 2.697, 23.373], [9.339, 5.99, 22.902], [3.864, 0.885, 21.529], [4.065, 5.972, 23.414], [7.885, 7.224, 18.972], [2.739, 1.081, 23.175], [0.127, 9.959, 19.547], [6.696, 0.406, 17.29], [4.498, 3.977, 12.995], [5.674, 3.003, 14.31], [5.762, 6.731, 15.661], [9.31, 5.451, 15.865], [1.859, 3.906, 16.359], [1.613, 3.332, 13.2], [0.306, 10.389, 14.905], [8.472, 1.254, 16.829], [6.928, 6.484, 17.282], [5.101, 9.961, 16.162], [8.46, 10.449, 14.666], [2.439, 8.203, 11.946], [7.539, 2.525, 15.282], [3.645, 2.935, 17.263], [8.399, 1.801, 13.607], [9.631, 5.906, 13.689], [3.578, 9.106, 14.59], [1.294, 6.023, 14.896], [3.554, 4.728, 18.515]]}, "structure_after_r2SCAN": {"cell_angstrom": [10.5, 10.5, 29.0], "elements": "O O O Si O O O Si Si Si O O O O Si O O O O O O O O O O Si Si O O O Si Si O Si O O Si O O O Si Si Si O Si O O Si O O O O O O O O Si O Si O O Si Si O Si O Si Si O Si O O O Hf O O Hf O O Hf O O O Hf O O Hf Hf Hf O O Hf Hf O O O Hf Hf O O O O O O O Hf O Hf Hf Hf O O O O O O O Hf O O Hf O O Hf O Hf O O O Hf Hf O Hf O O O O O O O O Hf Hf O O O Sc Sc O O O Sc Sc O Y O O O Sc Sc Y O O O", "tags": "10011101101011011000001010011010111000100000101001110010001011000011011122122111111212222111221121222212211112121222111122112111111121211222212111111111111111111111", "positions_angstrom": [[10.333, 1.056, 13.112], [8.244, 7.063, 5.218], [1.873, 1.411, 7.037], [4.004, 4.776, 11.682], [6.544, 8.312, 14.827], [2.348, 6.23, 10.176], [1.326, 9.439, 7.306], [6.683, 5.905, 10.746], [9.752, 2.723, 9.666], [7.905, 9.722, 8.513], [6.74, 2.228, 12.402], [9.821, 8.393, 6.496], [7.403, 4.628, 11.485], [0.348, 6.386, 11.99], [4.308, 3.884, 6.426], [3.217, 0.065, 12.24], [5.873, 3.122, 9.994], [9.495, 9.501, 8.843], [7.973, 9.884, 5.302], [5.726, 4.216, 5.703], [7.394, 2.097, 5.57], [3.8, 10.243, 7.531], [1.93, 6.75, 17.345], [7.485, 3.846, 7.619], [7.238, 5.85, 9.232], [7.238, 3.66, 6.006], [0.405, 1.994, 6.786], [9.458, 4.311, 9.447], [5.096, 5.757, 10.991], [1.698, 5.361, 7.773], [7.811, 8.853, 13.94], [2.68, 9.256, 8.154], [3.42, 3.852, 10.5], [3.31, 9.324, 11.213], [0.34, 2.459, 10.833], [7.784, 0.582, 7.632], [1.443, 4.853, 6.242], [3.001, 4.612, 5.732], [2.126, 0.611, 14.608], [8.394, 4.509, 5.228], [8.338, 4.94, 8.477], [3.43, 1.327, 7.426], [1.965, 6.646, 8.712], [0.536, 7.417, 8.769], [6.518, 8.91, 11.207], [4.382, 4.26, 8.03], [8.309, 2.233, 10.306], [0.031, 8.687, 7.899], [7.431, 8.528, 7.474], [2.633, 9.622, 9.76], [4.899, 8.93, 11.116], [7.186, 9.578, 12.547], [0.649, 3.451, 6.149], [0.347, 5.81, 5.439], [7.07, 9.684, 9.885], [4.195, 2.248, 6.339], [9.213, 5.822, 5.754], [9.158, 5.789, 7.381], [7.093, 3.041, 11.056], [9.852, 1.128, 5.906], [2.849, 5.635, 12.476], [3.428, 0.048, 13.865], [8.248, 0.815, 6.078], [3.086, 7.684, 8.093], [8.273, 8.459, 6.059], [10.147, 2.132, 8.182], [1.847, 6.658, 11.654], [4.397, 3.304, 9.35], [3.798, 1.894, 8.899], [0.234, 2.536, 12.492], [9.364, 3.334, 12.931], [7.052, 7.372, 11.294], [9.177, 0.633, 21.27], [5.253, 9.47, 21.97], [5.781, 3.408, 17.078], [3.979, 2.327, 23.168], [5.452, 5.79, 21.658], [9.554, 7.387, 20.75], [2.003, 5.947, 20.017], [2.025, 3.782, 19.526], [5.073, 9.565, 19.657], [9.808, 7.106, 17.814], [7.746, 4.406, 18.613], [2.872, 7.352, 22.914], [5.498, 2.099, 19.522], [1.085, 4.003, 21.475], [5.346, 2.257, 21.628], [7.806, 0.59, 22.806], [0.415, 5.999, 21.458], [4.008, 0.551, 17.296], [4.358, 7.695, 16.826], [0.55, 8.688, 17.672], [2.632, 4.006, 22.777], [3.433, 9.307, 23.363], [8.992, 3.494, 20.982], [7.306, 6.383, 20.661], [0.014, 2.201, 21.735], [6.848, 0.034, 19.102], [6.052, 7.738, 22.459], [6.901, 5.578, 23.155], [3.839, 3.91, 21.132], [6.367, 3.976, 21.251], [0.324, 4.492, 18.581], [8.766, 9.111, 22.768], [1.178, 7.948, 22.005], [0.545, 5.293, 16.697], [6.615, 4.777, 14.756], [2.768, 7.4, 15.49], [7.671, 4.15, 16.362], [8.028, 7.212, 22.329], [9.21, 2.866, 16.927], [9.175, 2.26, 23.287], [10.248, -0.1, 16.706], [1.502, 2.336, 23.34], [1.603, 5.761, 23.219], [1.156, 0.344, 21.799], [1.107, 8.579, 15.63], [3.438, 0.12, 19.113], [7.635, 8.738, 19.138], [2.764, 2.018, 18.925], [10.264, 9.44, 21.206], [3.906, 7.38, 21.256], [8.356, 1.283, 18.737], [9.312, 3.027, 18.955], [6.19, -0.353, 23.545], [5.68, 4.034, 18.937], [2.487, 8.865, 18.729], [0.48, 2.256, 19.771], [3.969, 5.886, 14.916], [3.393, 6.911, 18.92], [2.699, 4.302, 14.37], [8.828, 7.664, 13.703], [7.939, 3.904, 22.653], [4.869, 0.694, 14.288], [6.47, 0.529, 21.241], [5.124, 5.968, 19.515], [3.949, 2.97, 15.168], [6.7, 2.342, 23.136], [9.331, 5.636, 22.665], [3.856, 0.531, 21.292], [4.058, 5.618, 23.177], [8.022, 6.862, 18.794], [2.732, 0.726, 22.938], [0.014, 9.584, 19.324], [6.815, 0.001, 17.128], [4.474, 3.883, 12.911], [5.652, 2.838, 14.197], [5.826, 6.491, 15.529], [9.324, 5.179, 15.675], [1.834, 3.815, 16.265], [1.488, 3.28, 13.14], [0.385, 10.239, 14.794], [8.511, 0.954, 16.626], [7.012, 6.225, 17.113], [5.183, 9.728, 15.987], [8.541, 10.194, 14.605], [2.411, 8.155, 11.91], [7.521, 2.234, 15.101], [3.611, 2.671, 17.052], [8.324, 1.482, 13.42], [9.586, 5.651, 13.517], [3.598, 8.981, 14.449], [1.308, 5.922, 14.808], [3.592, 4.398, 18.318]]}, "run_times": ["melt and quench of 2 cells with the learned potential PET-MAD, 64 runs (164 atoms): 3,015 to 5,520 s each on 4 vCPUs (AMD EPYC, Intel Xeon).", "r²SCAN relaxation, 128 runs (164 atoms): 101 to 997 s each on 16 vCPUs (AMD EPYC, Intel Xeon).", "HSE06 single point, 4 runs (164 atoms): 421 to 898 s each on 16 vCPUs (AMD EPYC, Intel Xeon)."]}